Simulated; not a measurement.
{"formula": "SrTe3S6", "space_group": "Cmc2_1", "property": "orbital make-up of the electronic states", "method": {"name": "r²SCAN+rVV10, with Löwdin's projections of the states", "program": "our DFT code", "known_error": "In our tests on 61 crystals, our DFT code and VASP agreed within 0.05 eV on a centre and 1 point on a share nine times in ten, but another choice of orbitals often changes a share by 10 to 60% of itself, and typically moves a centre by 0.1 eV, or by 0.3 for an early metal's d and 0.7 for a metal's p."}, "notes": ["Our DFT code projects the states on free atoms' orbitals, made orthogonal by Löwdin's method, and our own script averages over energy, so counts and shares are approximate.", "A shell's centre is the mean energy of the middle 80% of its filled states, over all its element's atoms, and its marks are the means around their 10% and 90% points. Its count includes its share of the bonds, so a formally empty shell has one too.", "Energies are from the valence-band top, and states are counted down to −17 eV. A shell may have gaps between its marks, so its centre is a mean and needn't be a level. Weight in a distant band can pull a mark far out, and the centre too.", "The shares of the highest filled and the lowest empty state are means over any states that are degenerate with them. Those within 0.3 eV can differ, since a flatter band nearby can outweigh that state.", "The rest of the states lies in shells that aren't named, such as most elements' outer s, or in no orbital, as between the atoms. Most metals' empty p shells aren't projected on, so their neighbours' counts and shares take in part of that weight.", "The empty d shell of Sr is projected on for the shares, and not for the counts.", "The d shell of Sr is wide enough to take in part of the neighbours' states, so its weight in the filled states can be too high.", "These states are calculated without spin–orbit coupling, which would split Te 5p.", "The remaining notes are on the crystal's structure and ground state.", "Without spin–orbit coupling, a narrow gap in r²SCAN+rVV10 of a compound of Sb, Te, Hg or Tl can be too wide as well as too narrow."], "values": {"filled_shells": {"Te 5s": {"electrons_per_atom": 1.9, "centre_eV": -11.7, "lower_mark_eV": -15.6, "upper_mark_eV": -4.1}, "Te 5p": {"electrons_per_atom": 3.3, "centre_eV": null, "lower_mark_eV": null, "upper_mark_eV": -1.1}, "S 3p": {"electrons_per_atom": 4.7, "centre_eV": -3.09, "lower_mark_eV": -6.3, "upper_mark_eV": -1.3}}, "shares_within_0.3_eV_of_the_valence_band_top_percent": {"Te 5p": 58, "S 3p": 34, "Te 5s": 3, "Sr 4d": 2, "the rest": 3}, "shares_within_0.3_eV_of_the_conduction_band_bottom_percent": {"Te 5p": 50, "S 3p": 35, "Sr 4d": 2, "Te 5s": 2, "the rest": 12}, "shares_of_the_highest_filled_state_percent": {"S 3p": 52, "Te 5p": 38, "Te 5s": 7, "Sr 4d": 1, "the rest": 2}, "shares_of_the_lowest_empty_state_percent": {"Te 5p": 51, "S 3p": 33, "Te 5s": 2, "Sr 4d": 2, "the rest": 12}}, "structure": {"cell": {"a": 10.188, "b": 14.487, "c": 7.084}, "sites": [["Sr", "4a", 0, 0.2288, 0], ["Te", "4a", 0, 0.0536, 0.398], ["Te", "8b", 0.1713, 0.4249, 0.6768], ["S", "4a", 0, 0.3159, 0.5465], ["S", "4a", 0, 0.4327, 0.9666], ["S", "8b", 0.1728, 0.0688, 0.8665], ["S", "8b", 0.2078, 0.1954, 0.3229]], "relaxed_in": "r²SCAN+rVV10", "starting_structure": "a calculated one from the Alexandria database"}, "ground_state": {"method": "r²SCAN+rVV10", "program": "our DFT code", "energy_above_hull_meV_per_atom": 79, "magnetic_order": "none"}, "notes_on_the_results": {"notes": ["Part of Te 5p lies far down, among the s bands, which pull its lower mark down to −11.3 eV, and can pull its centre too, which comes out at −4.92 eV, so neither is given as a value."]}, "run_times": {"this_property": ["Our DFT code, r²SCAN+rVV10 single point with density of states, 2 runs (20 atoms, 4×4×4 k-mesh, 392-point k-mesh for the density of states): 77 to 84 s each on 16 vCPUs (AMD EPYC).", "Of these, the runs added for the analysis of the shells (methods run: r²SCAN+rVV10) used 22 vCPU-minutes.", "Of these, the runs added for the analysis of the band edges (methods run: r²SCAN+rVV10) used 21 vCPU-minutes.", "A calculation may also rest on runs that weren't added for it."]}}